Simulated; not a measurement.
{"formula": "CrVF5", "space_group": "C2/c", "property": "magnetocrystalline anisotropy and orbital moments", "method": {"name": "r²SCAN with spin–orbit coupling, in the projected form, by second variation, without the spins' canting", "program": "dft", "known_error": "Our tests hardly cover such a crystal, and so don't give its error. r²SCAN has no unique form for spins that can tilt. On 60 random magnets with small cells, in the DFT code but with older PAW data and coarser k-meshes, the spin–orbit part in its multicollinear form, which we trust less, differed from the projected form's by a median of 21%, and had the other sign for 6."}, "notes": ["The anisotropy is for 0 K, and includes the dipolar energy. We haven't tested the orbital moments against measurements.", "An element's sites are numbered as they come in the structure.", "The remaining notes are on the crystal's structure and ground state.", "In our tests on five chlorides and bromides, the gap in r²SCAN with a U was up to 1.5 eV too narrow. We have tested no fluoride, whose gap may be several eV too narrow.", "r²SCAN+U can choose the wrong magnetic order, or give one to a crystal that really has none."], "caution": "Some of these results are doubtful; see the notes after them.", "structure": {"cell": {"a": 8.603, "b": 6.305, "c": 7.544, "beta": 116.8}, "sites": [["Cr", "4e", 0, 0.4599, 0.25], ["V", "4a", 0, 0, 0], ["F", "4e", 0, 0.1135, 0.25], ["F", "8f", 0.0255, 0.2925, 0.9555], ["F", "8f", 0.2466, 0.0388, 0.6367]], "relaxed_in": "r²SCAN+U (U = 1 eV on Cr and 1 eV on V)", "starting_structure": "a calculated one from the Alexandria database"}, "values": {"anisotropy_constant_MJ_per_m3": 0.043, "anisotropy_energy_meV_per_magnetic_atom": 0.012, "easy_axis": "b", "hard_axis": "[1 0 0.42]", "direction_is_clear_of_the_known_error": false, "orbital_moments_μB": {"spins along b": {"Cr": -0.025, "V": -0.04}, "spins along [0.09 0 1]": {"Cr": -0.033, "V": -0.008}}}, "ground_state": {"method": "r²SCAN+U", "program": "dft", "energy_above_hull_meV_per_atom": 68, "magnetic_order": "antiferromagnetic"}, "notes_on_the_results": {"notes": ["In the calculated order, spins are parallel out to 3.81 Å, and opposed in all of the Cr–V pairs at 3.85 Å and in none at 3.89 Å. The real crystal's pattern can be another.", "These values may be far off, even in sign, since it is an insulator whose Cr has 4 of one spin's d orbitals, and none of the other's, over 80% full.", "Spin–orbit coupling is added to the collinear state by second variation. In r²SCAN the spin moments within atomic spheres are Cr ±3.07, V ±1.56, F1 ±0.03 μB. This calculation leaves out the U, so its moments and gap differ from the ground state's. The magnetic atoms are taken to be those of Cr and V. Without spin–orbit coupling, and on a rough k-mesh, the gap is about 0.2 eV.", "The easiest direction comes out as b. Spins along [0.09 0 1] cost 0.0123 meV per magnetic atom more, and along [1 0 0.42], the hardest, 0.2453. The barrier between the first two is K = 0.043 MJ/m³. K is less than semilocal functionals usually miss by in an insulator, so which direction is easier isn't settled.", "In meV per magnetic atom, the energy along [0.09 0 1] less that along b is made of +0.0128 from spin–orbit coupling in second variation and −0.0005 from the dipolar fields between the atoms (without a sample's shape). Half the change in each element's spin–orbit energy is Cr −0.0701, V +0.0738, F +0.0085. That splits what two elements cause together equally between them, and would add up to the first part if second order were exact.", "Orbital moments are means over a site's atoms, projected on orthogonalised (Löwdin) atomic orbitals, in second variation, and positive where parallel to the atom's spin.", "The elements' parts nearly cancel, so second variation may be far off a self-consistent result.", "The dipolar part is summed over the spin density of the run without spin–orbit coupling. It leaves out each atom's field on itself, taking an atom to be all the points that lie nearest to it. With touching spheres as the atoms, it would be −0.0090 meV per magnetic atom, in place of −0.0005.", "In its projected form, r²SCAN sees the spin density only along the direction that is being tested, so a tilt of the spins away from that direction has no exchange field. Symmetry lets the spins cant when they lie along some of these directions. The projected form leaves out the energy of that canting, which can exceed the whole anisotropy, and reverse its sign. Second variation in the multicollinear form, which includes canting but can also give an ion a false anisotropy, above all one of spin ½, would make the whole energy along [0.09 0 1] less that along b −0.056 meV per magnetic atom, in place of +0.012, and [0.08 0 1] the easiest direction.", "The finest k-mesh has 480 points, with a smearing of 0.05 eV. The directions are compared by their free energies at that smearing. The PAW data and the cutoff, of 627 eV, are the defaults of the DFT code.", "The remaining notes are on the crystal's structure and ground state.", "Another structure of this formula, one built by analogy in space group C2/c too but with its atoms arranged differently, lies 12 meV per atom below the crystal."]}, "run_times": {"this_property": ["r²SCAN single point (28 atoms, 60 k-points, spin-polarised): 44 s on 8 vCPUs (Intel Xeon).", "NumPy and SciPy, dipolar sum over the spin density: 14 s on 8 vCPUs (Intel Xeon).", "r²SCAN single point with force-theorem magnetic anisotropy, continued from the converged state, 3 runs (28 atoms, 60 k-points, spin-polarised): from 95 s to 8.9 min (480-point k-mesh for the non-self-consistent bands) on 8 vCPUs (Intel Xeon), summing to 17 min.", "Together these used 2.4 vCPU-hours."]}}